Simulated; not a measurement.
{"formula": "V5Ru2Rh", "space_group": "I4/mmm", "property": "Bader charges", "method": {"name": "r²SCAN, with Bader's analysis of the density", "program": "our DFT code", "known_error": "In our tests on over 100 crystals, our DFT code's and VASP's mean charges of an element differed by 0.01 e in the median, and by about 0.3 e at most, in perchlorates, where our DFT code's match a calculation with all the electrons."}, "notes": ["Sites are numbered by element in the order of the structure's list, and are given only where an element's atoms differ by 0.05 e or more.", "A Bader charge is not an oxidation state: in a salt it's usually smaller, and in an alloy it also counts how the atoms share the space.", "Our own script averages the atoms' charges, and gives any maximum of the density on a bond between two like atoms of a non-metal or metalloid to those atoms.", "Electrons between the atoms, as in an electride, count as an atom's unless the density has a maximum there.", "The remaining notes are on the crystal's structure and ground state.", "r²SCAN can give a metal moments that are too large, or that the real one lacks, and can choose the wrong order."], "structure": {"cell": {"a": 5.981, "c": 6.009}, "sites": [["V", "2a", 0, 0, 0], ["V", "8f", 0.25, 0.25, 0.25], ["Ru", "4c", 0, 0.5, 0], ["Rh", "2b", 0, 0, 0.5]], "relaxed_in": "r²SCAN", "starting_structure": "a calculated one from the Alexandria database"}, "values": {"mean_charges_e": {"V": 0.82, "Ru": -1.36, "Rh": -1.4}, "charges_of_unlike_sites_e": {"V1": 0.49, "V2": 0.91}, "mean_basin_volumes_Å3": {"V": 10.4, "Ru": 18.6, "Rh": 18.2}}, "ground_state": {"method": "r²SCAN", "program": "our DFT code", "energy_above_hull_meV_per_atom": 50, "magnetic_order": "ferrimagnetic"}, "run_times": {"this_property": ["Our DFT code, r²SCAN single point with Bader charges (8 atoms, 864 k-points, spin-polarised): 70 s on 4 vCPUs (AMD EPYC)."]}}